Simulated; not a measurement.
{"formula": "ZrMn2", "space_group": "P6_3/mmc", "property": "electric field gradients and quadrupole couplings", "method": {"name": "r²SCAN", "program": "dft", "known_error": "In our tests on 74 crystals, none a known magnet or with a U, 83 quadrupole couplings lay typically 10% from the measured ones, but small ones can be far off, and in four salts with nearly degenerate d orbitals Fe's Mössbauer splittings were mostly 1.6 to 3 times too large."}, "notes": ["The gradients are for atoms at rest. Vzz is the tensor's principal value of largest size. A coupling is the size of eQVzz/h, for the isotope's tabulated quadrupole moment Q (Stone, IAEA, INDC(NDS)-0833, 2021). A site's number counts its element's sites in the structure's order.", "The remaining notes are on the crystal's structure and ground state.", "A non-collinear magnetic order, of which none was calculated, may be lower.", "r²SCAN can give a metal moments that are too large, or that the real one lacks, and can choose the wrong order.", "r²SCAN's large moments on Mn made several metals' volumes over 5% too large in our tests."], "caution": "Some of these results are doubtful; see the notes after them.", "structure": {"cell": {"a": 5.241, "c": 8.384}, "sites": [["Zr", "4f", "1/3", "2/3", 0.069], ["Mn", "2a", 0, 0, 0], ["Mn", "6h", 0.8294, 0.6588, 0.25]], "relaxed_in": "r²SCAN", "starting_structure": "a calculated one from the Materials Project"}, "values": {"sites": {"Zr": {"Vzz_1e21_V_per_m2": -1.51, "asymmetry": 0.47, "isotope": "91Zr", "quadrupole_coupling_size_MHz": 6.45, "highest_NQR_line_MHz": 1.86}, "Mn1": {"Vzz_1e21_V_per_m2": -2.1, "asymmetry": 0.28, "Vzz_axis": "along c", "isotope": "55Mn", "quadrupole_coupling_size_MHz": 16.8, "highest_NQR_line_MHz": 4.95}, "Mn2": {"Vzz_1e21_V_per_m2": -0.66, "asymmetry": 0.87, "isotope": "55Mn", "quadrupole_coupling_size_MHz": 5.3, "highest_NQR_line_MHz": 1.43}}}, "ground_state": {"method": "r²SCAN", "program": "dft", "energy_above_hull_meV_per_atom": 0, "magnetic_order": "antiferromagnetic"}, "notes_on_the_results": {"notes": ["By Löwdin's projections, Mn1's d orbitals hold 5.58 electrons, and dxy + dx²−y² − (dxz + dyz)/2 − dz² is +0.01, with z along the axis of Vzz; Mn2's d orbitals hold 5.67 electrons, and dxy + dx²−y² − (dxz + dyz)/2 − dz² is −0.06, with z along the axis of Vzz. These counts move charge from anions to cations, so they compare only between sites with like neighbours, and to about 0.03 electron. A positive imbalance makes Vzz more positive, but uneven p orbitals, which aren't counted, often outweigh it.", "At Zr, a coarser mesh of k-points may change the gradient by up to a quarter, or by 0.04 × 10²¹ V/m² where it is small.", "The gradients are those of the magnetic state, whose order, uneven filling of the orbitals or slight distortion can give a site a gradient or an asymmetry that the structure's symmetry forbids. Where it makes a site's atoms differ, the largest is given. Vzz runs from −0.66 to +0.22 at Mn2. An NQR line leaves out the hyperfine field of that order, which would split it.", "Where the asymmetry is near 1, Vzz's sign and axis say little.", "The remaining notes are on the crystal's structure and ground state.", "In its magnetic order, a distortion strains the crystal by up to 1.3% and shifts atoms by up to 0.08 Å, which is averaged out in the structure that is given."]}, "run_times": {"this_property": ["r²SCAN single point with electric field gradients, 2 runs (24 atoms, spin-polarised): 30 s (224 k-points) and 75 s (504 k-points) on 16 vCPUs (AMD EPYC).", "r²SCAN single point (24 atoms, 224 k-points, spin-polarised): 63 s on 16 vCPUs (AMD EPYC).", "Together these used 45 vCPU-minutes."]}}